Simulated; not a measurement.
{"formula": "YAl3O6", "space_group": "C2/c", "property": "effective masses", "method": {"name": "r²SCAN without spin–orbit coupling or phonons, as the bare bands' conductivity masses, averaged over each edge's carriers at 300 K", "program": "The DFT code and BoltzTraP2 26.3.1", "known_error": "We have no test on bands as narrow as its holes', whose masses depend strongly on the functional, and whose real carriers often hop as small polarons, while in our tests the electrons' masses of 12 semiconductors were 8% off HSE06's."}, "notes": ["A carrier's mass is the harmonic mean over directions.", "The distance to the next band is the least at one k-point, among the states within 0.1 eV of the edge.", "Coordinates of k are in the reciprocal axes of the conventional cell.", "The remaining notes are on the crystal's structure and ground state.", "The gap in r²SCAN is typically 20 to 30% too narrow, by our tests."], "caution": "The crystal's structure or ground state is in some doubt; see the notes after the results.", "structure": {"cell": {"a": 9.83, "b": 8.524, "c": 5.253, "beta": 104.29}, "sites": [["Y", "4e", 0, 0.1819, 0.25], ["Al", "4e", 0, 0.5869, 0.25], ["Al", "8f", 0.2141, 0.1011, 0.7844], ["O", "8f", 0.1015, 0.4113, 0.1199], ["O", "8f", 0.1255, 0.2711, 0.6566], ["O", "8f", 0.1399, -0.0329, 0.5326]], "relaxed_in": "r²SCAN", "starting_structure": "a calculated one from the Alexandria database"}, "values": {"electron_mass_mₑ": 0.53, "electron_masses_by_direction_mₑ": {"at 26° from a": 0.48, "along b": 0.54, "at 26° from the normal to the ab plane": 0.59}, "electron_density_of_states_mass_mₑ": 0.52, "effective_density_of_conduction_states_at_300_K_per_cm3": 9.4e+18, "conduction_bottom_at": "Γ", "distance_to_the_next_conduction_band_eV": 1.03, "hole_mass_mₑ": 3.1, "hole_masses_by_direction_mₑ": {"at 37° from c": 1.6, "along b": 5.2, "at 37° from the normal to the bc plane": 6.9}, "hole_density_of_states_mass_mₑ": 4.2, "effective_density_of_valence_states_at_300_K_per_cm3": 2.1e+20, "valence_top_at": "zone-boundary point k = (1, 0, 0)", "distance_to_the_next_valence_band_eV": 0.25}, "ground_state": {"method": "r²SCAN", "program": "dft", "energy_above_hull_meV_per_atom": 42, "magnetic_order": "none"}, "notes_on_the_results": {"notes": ["The remaining notes are on the crystal's structure and ground state.", "The crystal's relaxation moved far from the starting structure."]}, "run_times": {"this_property": ["r²SCAN single point with band energies, 5 runs (20 atoms, 48 k-points): from 7 s (bands at 89 k-points) to 12 s (bands at 320 k-points) on 16 vCPUs (AMD EPYC), summing to 50 s.", "BoltzTraP2, band interpolation and Boltzmann transport (20 atoms, 5 bands, 523 irreducible k-points): 11 s on 4 vCPUs (AMD EPYC).", "Together these used 14 vCPU-minutes."]}}